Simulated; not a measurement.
{"formula": "CuGaGe13Si17", "space_group": "Pm", "property": "electric field gradients and quadrupole couplings", "method": {"name": "r²SCAN", "program": "dft", "known_error": "In our tests on 74 crystals, 83 quadrupole couplings of various elements lay typically 10% from the measured ones, and within 25% four times in five, though small ones can be far off."}, "notes": ["The gradients are for atoms at rest. Vzz is the tensor's principal value of largest size. A coupling is the size of eQVzz/h, for the isotope's tabulated quadrupole moment Q (Stone, IAEA, INDC(NDS)-0833, 2021). A site's number counts its element's sites in the structure's order."], "caution": "Some of these results are doubtful; see the notes after them.", "structure": {"cell": {"a": 5.546, "b": 3.906, "c": 31.129, "beta": 90.96}, "sites": [["Cu", "1a", 0.0029, 0, -0.0037], ["Ga", "1a", 0.2263, 0, 0.0641], ["Ge", "1a", -0.0133, 0, 0.2547], ["Ge", "1a", 0.0221, 0, 0.5041], ["Ge", "1a", 0.0457, 0, 0.7566], ["Ge", "1a", 0.2293, 0, 0.1896], ["Ge", "1a", 0.2527, 0, 0.3184], ["Ge", "1a", 0.2769, 0, 0.5692], ["Ge", "1a", 0.3019, 0, 0.8216], ["Ge", "1b", 0.5288, 0.5, 0.6922], ["Ge", "1b", 0.4898, 0.5, 0.1915], ["Ge", "1b", 0.555, 0.5, 0.9447], ["Ge", "1b", 0.4986, 0.5, 0.063], ["Ge", "1b", 0.7598, 0.5, 0.5043], ["Ge", "1b", 0.7841, 0.5, 0.7573], ["Si", "1a", 0.0237, 0, 0.6312], ["Si", "1a", 0.0013, 0, 0.3806], ["Si", "1a", 0.0508, 0, 0.8844], ["Si", "1a", 0.2781, 0, 0.6924], ["Si", "1a", 0.2638, 0, 0.4409], ["Si", "1a", 0.3038, 0, 0.9462], ["Si", "1a", 0.9716, 0, 0.127], ["Si", "1b", 0.5067, 0.5, 0.4407], ["Si", "1b", 0.5044, 0.5, 0.318], ["Si", "1b", 0.5277, 0.5, 0.5687], ["Si", "1b", 0.5526, 0.5, 0.8217], ["Si", "1b", 0.7369, 0.5, 0.2554], ["Si", "1b", 0.7324, 0.5, 0.1284], ["Si", "1b", 0.7575, 0.5, 0.3799], ["Si", "1b", 0.7819, 0.5, 0.6301], ["Si", "1b", 0.8092, 0.5, 0.8824], ["Si", "1b", 0.8005, 0.5, 0.0097]], "relaxed_in": "r²SCAN", "starting_structure": "a calculated one from the Open Quantum Materials Database"}, "values": {"sites": {"Cu": {"Vzz_1e21_V_per_m2": 7.42, "asymmetry": 0.6, "Vzz_axis": "towards a neighbouring Ga", "isotope": "63Cu", "quadrupole_coupling_size_MHz": 39.5, "highest_NQR_line_MHz": 20.9}, "Ga": {"Vzz_1e21_V_per_m2": 9.56, "asymmetry": 0.86, "isotope": "69Ga", "quadrupole_coupling_size_MHz": 39.5, "highest_NQR_line_MHz": 22.1}, "Ge1": {"Vzz_1e21_V_per_m2": 2.75, "asymmetry": 0.95, "isotope": "73Ge", "quadrupole_coupling_size_MHz": 13.0, "highest_NQR_line_MHz": 2.0}, "Ge2": {"Vzz_1e21_V_per_m2": -1.84, "asymmetry": 0.52, "isotope": "73Ge", "quadrupole_coupling_size_MHz": 8.71, "highest_NQR_line_MHz": 1.42}, "Ge3": {"Vzz_1e21_V_per_m2": -1.51, "asymmetry": 0.43, "isotope": "73Ge", "quadrupole_coupling_size_MHz": 7.16, "highest_NQR_line_MHz": 1.17}, "Ge4": {"Vzz_1e21_V_per_m2": -2.62, "asymmetry": 0.78, "isotope": "73Ge", "quadrupole_coupling_size_MHz": 12.4, "highest_NQR_line_MHz": 1.96}, "Ge5": {"Vzz_1e21_V_per_m2": 2.05, "asymmetry": 0.16, "isotope": "73Ge", "quadrupole_coupling_size_MHz": 9.71, "highest_NQR_line_MHz": 1.61}, "Ge6": {"Vzz_1e21_V_per_m2": 2.35, "asymmetry": 0.16, "isotope": "73Ge", "quadrupole_coupling_size_MHz": 11.2, "highest_NQR_line_MHz": 1.85}, "Ge7": {"Vzz_1e21_V_per_m2": 2.85, "asymmetry": 0.54, "isotope": "73Ge", "quadrupole_coupling_size_MHz": 13.5, "highest_NQR_line_MHz": 2.2}, "Ge8": {"Vzz_1e21_V_per_m2": 2.19, "asymmetry": 0.28, "isotope": "73Ge", "quadrupole_coupling_size_MHz": 10.4, "highest_NQR_line_MHz": 1.72}, "Ge9": {"Vzz_1e21_V_per_m2": -1.26, "asymmetry": 0.77, "isotope": "73Ge", "quadrupole_coupling_size_MHz": 5.95, "highest_NQR_line_MHz": 0.942}, "Ge10": {"Vzz_1e21_V_per_m2": 1.39, "asymmetry": 0.8, "isotope": "73Ge", "quadrupole_coupling_size_MHz": 6.58, "highest_NQR_line_MHz": 1.04}, "Ge11": {"Vzz_1e21_V_per_m2": 4.74, "asymmetry": 0.2, "isotope": "73Ge", "quadrupole_coupling_size_MHz": 22.5, "highest_NQR_line_MHz": 3.74}, "Ge12": {"Vzz_1e21_V_per_m2": -1.47, "asymmetry": 0.77, "isotope": "73Ge", "quadrupole_coupling_size_MHz": 6.96, "highest_NQR_line_MHz": 1.1}, "Ge13": {"Vzz_1e21_V_per_m2": -1.8, "asymmetry": 0.84, "isotope": "73Ge", "quadrupole_coupling_size_MHz": 8.54, "highest_NQR_line_MHz": 1.34}, "Si1": {"Vzz_1e21_V_per_m2": 0.88, "asymmetry": 0.44}, "Si2": {"Vzz_1e21_V_per_m2": 0.77, "asymmetry": 0.56}, "Si3": {"Vzz_1e21_V_per_m2": 1.64, "asymmetry": 0.33}, "Si4": {"Vzz_1e21_V_per_m2": -0.8, "asymmetry": 0.07}, "Si5": {"Vzz_1e21_V_per_m2": 0.72, "asymmetry": 0.48}, "Si6": {"Vzz_1e21_V_per_m2": -1.3, "asymmetry": 0.53}, "Si7": {"Vzz_1e21_V_per_m2": 1.03, "asymmetry": 0.09}, "Si8": {"Vzz_1e21_V_per_m2": 0.77, "asymmetry": 0.17}, "Si9": {"Vzz_1e21_V_per_m2": -0.77, "asymmetry": 0.87}, "Si10": {"Vzz_1e21_V_per_m2": -0.84, "asymmetry": 0.17}, "Si11": {"Vzz_1e21_V_per_m2": -1.13, "asymmetry": 0.35}, "Si12": {"Vzz_1e21_V_per_m2": -0.67, "asymmetry": 0.23}, "Si13": {"Vzz_1e21_V_per_m2": 0.76, "asymmetry": 0.43}, "Si14": {"Vzz_1e21_V_per_m2": 0.14, "asymmetry": 0.93}, "Si15": {"Vzz_1e21_V_per_m2": 0.86, "asymmetry": 0.35}, "Si16": {"Vzz_1e21_V_per_m2": 1.16, "asymmetry": 0.14}, "Si17": {"Vzz_1e21_V_per_m2": -1.16, "asymmetry": 0.35}}}, "ground_state": {"method": "r²SCAN", "program": "dft", "energy_above_hull_meV_per_atom": 73, "magnetic_order": "none"}, "notes_on_the_results": {"notes": ["By Löwdin's projections, Cu's d orbitals hold 9.66 electrons, and dxy + dx²−y² − (dxz + dyz)/2 − dz² is −0.04, with z along the axis of Vzz. These counts move charge from anions to cations, so they compare only between sites with like neighbours, and to about 0.03 electron. A positive imbalance makes Vzz more positive, but uneven p orbitals, which aren't counted, often outweigh it.", "At Ga, Ge1, Ge2, Ge3, Ge4, Ge5, Ge6, Ge7, Ge8, Ge9, Ge10, Ge11, Ge12, Ge13, Si1, Si2, Si3, Si4, Si5, Si6, Si7, Si8, Si9, Si10, Si11, Si12, Si13, Si14, Si15, Si16 and Si17, a coarser mesh of k-points may change the gradient by up to a quarter, or by 0.04 × 10²¹ V/m² where it is small.", "Where the asymmetry is near 1, Vzz's sign and axis say little."]}, "run_times": {"this_property": ["r²SCAN single point with electric field gradients, 2 runs (32 atoms): 46 s (160 k-points) and 55 s (80 k-points) on 16 vCPUs.", "r²SCAN single point (32 atoms, 140 k-points): 50 s on 16 vCPUs (AMD EPYC).", "Together these used 40 vCPU-minutes."]}}